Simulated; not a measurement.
{"formula": "Ba2As2Se5", "space_group": "Ima2", "property": "relaxed structure and formation energy", "method": {"name": "r²SCAN+rVV10", "program": "dft"}, "notes": ["The hull is built from a list of measured and predicted phases of these elements, in the same method. Most of those were relaxed by a learned potential and then loosely by DFT, which in a few left the potential's cell as it was.", "A label such as As1 counts that element's sites, in the structure's order.", "The formation energy is relative to bcc Ba, grey As and trigonal Se.", "The gap in r²SCAN+rVV10 is typically 20 to 30% too narrow, by our tests."], "caution": "Some of these results are doubtful; see the notes after them.", "values": {"formation_energy_eV_per_atom": -1.096, "energy_above_hull_meV_per_atom": 126, "cohesive_energy_eV_per_atom": 3.77, "band_gap_eV": 1.16, "gap_is_direct": false, "least_direct_gap_eV": 1.26, "density_g_per_cm3": 4.91, "volume_Å3_per_atom": 30.76, "magnetic_order": "none", "dimensions_of_bonding": 3, "is_polar": true, "nearest_neighbours_Å": {"As–Se": 2.36, "Ba–Se": 3.26}, "neighbours": {"Ba": "8 Se at 3.26 to 3.90 Å", "As1": "2 Se at 2.36 Å (98° apart)", "As2": "3 Se (2 at 2.40 and 1 at 2.41 Å) [AsSe₃ trigonal pyramid]", "Se1": "1 As at 2.41 Å and 4 Ba (2 at 3.33 and 2 at 3.66 Å)", "Se2": "1 As at 2.36 Å and 4 Ba (2 at 3.26 to 3.30 and 2 at 3.88 to 3.90 Å)", "Se3": "1 As at 2.40 Å and 2 Ba at 3.26 and 3.31 Å"}, "shortest_distances_of_other_pairs_Å": {"Ba–As": 4.35}, "lowest_mixture_of_other_formulas": [{"formula": "BaAsSe3", "space_group": "P2_1/c", "share_of_atoms": 0.833, "formation_energy_eV_per_atom": -1.089, "structure_is_by_analogy": true}, {"formula": "BaSe", "space_group": "Fm-3m", "share_of_atoms": 0.111, "formation_energy_eV_per_atom": -2.395, "structure_is_from": "the Materials Project"}, {"formula": "As", "share_of_atoms": 0.056}], "energy_above_that_mixture_meV_per_atom": 78}, "measured": ["Measured on Ba2As2Se5 (monoclinic Ba2As2Se5 type, P21): band gap 1.45 eV (powder, diffuse reflectance).", "Measured on Ba2As2Se5 (P21): volume 29.21 Å³/atom (293 K, diffraction)."], "structure": {"cell": {"a": 17.941, "b": 8.052, "c": 7.665}, "sites": [["Ba", "8c", 0.124, -0.0247, 0], ["As", "4a", 0, 0, 0.4868], ["As", "4b", 0.25, 0.5085, 0.9865], ["Se", "4b", 0.25, 0.7665, 0.6946], ["Se", "8c", 0.0174, 0.7183, 0.7859], ["Se", "8c", 0.1444, 0.1347, 0.6051]], "relaxed_in": "r²SCAN+rVV10", "before_relaxation": {"source": "a calculated one from the Alexandria database", "space_group": "Ima2", "cell": {"a": 18.635, "b": 7.969, "c": 7.935}, "sites": [["Ba", "8c", 0.1125, 0.0077, 0], ["As", "4a", 0, 0, 0.4783], ["As", "4b", 0.25, 0.5368, 0.9623], ["Se", "4b", 0.25, 0.7083, 0.6299], ["Se", "8c", 0.0141, 0.726, 0.7795], ["Se", "8c", 0.1441, 0.0969, 0.5931]]}}, "notes_on_the_results": {"notes": ["DFT reaches this structure both by itself and after a learned potential has taken the relaxation's first steps. No distortion of lower symmetry was looked for, except any that an order of spins or orbitals brings, so the crystal may be unstable against one.", "The crystal's relaxation moved far from the starting structure.", "Through its 8 Se, Ba shares a face with 1 Ba, edges with 5 Ba and 2 As, and corners with 6 Ba and 4 As. Through its 2 Se, As1 shares edges with 2 Ba, and corners with 4 Ba. Through its 3 Se, As2 shares edges with 2 Ba, and corners with 4 Ba.", "The crystal lies 126 meV per atom above another structure of this formula, a measured one (COD 1518077) in space group P2_1. That structure has a formation energy of −1.222 eV per atom and 29.2 Å³ per atom, and is listed with 36 atoms in its primitive cell. On its own mesh of k-points, that structure's gap is 1.3 eV in r²SCAN+rVV10.", "No moments survive from a start with parallel spins.", "The band gap is indirect, from a point near k = (0.35, 0.41, 0) to Γ. The least direct gap lies at Γ. Here k is in the reciprocal axes of the conventional cell."], "on_the_method": {"known_error": "On compounds with a large volume per atom in our tests, it missed measured formation enthalpies by 0.06 eV per atom and volumes by 1.7% on average. Its competing phases and elements may have used any of our builds. Put on one zero, their energies agreed within 0.13 meV per atom in nine of ten, but about one magnetic run in fifty ended in another state."}}, "run_times": {"relaxation_and_ground_state": ["The learned potential PET-MAD, first guess at the structure, which DFT may not use (18 atoms): 11 s on 4 vCPUs (AMD EPYC).", "r²SCAN+rVV10 single point, 2 runs (18 atoms, 16 k-points, spin-polarised): 70 to 72 s each on 4 vCPUs (Intel Xeon).", "r²SCAN+rVV10 single point (18 atoms, 75 k-points): 16 s on 16 vCPUs (Intel Xeon).", "r²SCAN+rVV10 relaxation, 2 runs (18 atoms, 16 k-points): 22 s (8 steps) and 41 s (11 steps) on 16 vCPUs (Intel Xeon).", "r²SCAN+rVV10 single point with band energies, 2 runs (18 atoms, 16 k-points): 8 s (bands at 24 k-points) and 32 s (bands at 46 k-points) on 16 vCPUs.", "r²SCAN+rVV10 single point with band energies (18 atoms, 16 k-points, bands at 10 k-points): 65 s on 4 vCPUs (Intel Xeon).", "Together these used 46 vCPU-minutes."]}}